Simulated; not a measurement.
{"formula": "BiAuOS", "space_group": "C2/m", "property": "band gap", "method": {"name": "HSE06, without phonons or spin–orbit coupling, but for the values that name the coupling", "program": "dft", "known_error": "In our tests on 27 semiconductors to which it gave under 1 eV, HSE06 missed the measured gap by 0.2 eV on average."}, "notes": ["The change that spin–orbit coupling makes to the gap is from HSE06 made self-consistent with it.", "In our tests on 16 gaps under 4 eV, HSE06 with the coupling was 0.2 eV narrower than measured on average, and it can be 1 eV narrower in an ionic crystal.", "Coordinates of k are in the reciprocal axes of the conventional cell."], "caution": "Some of these results are doubtful; see the notes after them.", "values": {"band_gap_eV": 0.3, "gap_type": "indirect", "valence_top_at": "zone-boundary point k = (1, 0, 0)", "conduction_bottom_at": "zone-boundary point k = (0, 0, 0.5)", "least_direct_gap_eV": 0.82, "least_direct_gap_at": "zone-boundary point k = (0, 0, 0.5)", "band_gap_with_spin_orbit_eV": 0.0}, "structure": {"cell": {"a": 5.72, "b": 5.675, "c": 9.246, "beta": 93.45}, "sites": [["Bi", "4i", 0.2149, 0, 0.3671], ["Au", "4e", 0.25, 0.25, 0], ["O", "4h", 0, 0.2431, 0.5], ["S", "4i", 0.2442, 0, 0.7926]], "relaxed_in": "r²SCAN", "starting_structure": "a calculated one from the Open Quantum Materials Database"}, "ground_state": {"method": "r²SCAN", "program": "dft", "energy_above_hull_meV_per_atom": 29, "band_gap_eV": 0.0, "band_gap_with_spin_orbit_eV": 0.0, "magnetic_order": "none"}, "notes_on_the_results": {"notes": ["With the coupling, any gap is under 0.05 eV.", "The remaining notes are on the crystal's structure and ground state.", "The ground state's bands, in r²SCAN, touch or overlap only slightly, and that functional can close a real gap."]}, "run_times": {"this_property": ["HSE06 single point with band energies, 4 runs (8 atoms): from 16 s (72 k-points, bands at 2 k-points) to 25 s (128 k-points, bands at 2 k-points) on 16 vCPUs (AMD EPYC), summing to 80 s.", "HSE06+SOC single point (8 atoms, 72 k-points): 81 s on 16 vCPUs (AMD EPYC).", "Together these used 43 vCPU-minutes."]}}